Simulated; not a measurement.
{"formula": "SrVO3", "space_group": "Pm-3m", "property": "vacancy", "of": {"defect": "Sr vacancy", "charge": 0}, "method": {"name": "r²SCAN+U (U = 1 eV on V) supercell, relaxed in a fixed cell", "program": "dft"}, "notes": ["The remaining notes are on the crystal's structure and ground state.", "A real form can lie above another if it is made at high pressure or temperature. DFT can also misrank two forms, as r²SCAN puts rutile above anatase, and hcp Co above bcc.", "r²SCAN+U can choose the wrong magnetic order, or give one to a crystal that really has none.", "A U can give moments to a compound with one d electron that really has none, as it does the metal SrVO₃, and VO₂, whose ions really pair."], "caution": "The crystal's structure or ground state is in some doubt; see the notes after the results.", "structure": {"cell": {"a": 3.844}, "sites": [["Sr", "1a", 0, 0, 0], ["V", "1b", 0.5, 0.5, 0.5], ["O", "3c", 0, 0.5, 0.5]], "relaxed_in": "r²SCAN+U (U = 1 eV on V)", "starting_structure": "a measured one from the Crystallography Open Database"}, "values": {"formation_energy_with_its_atom_put_in_its_element_eV": null, "element_as": null, "change_of_net_moment_muB": null}, "ground_state": {"method": "r²SCAN+U", "program": "dft", "energy_above_hull_meV_per_atom": 12, "magnetic_order": "ferromagnetic"}, "notes_on_the_results": {"notes": ["Its energy isn't settled. The crystal itself has a lower form, into which the defect lets it relax. With the atom put back, the supercell of 60 atoms relaxes to 6 meV per atom under the crystal, or 0.34 eV in all. There O has moved furthest, by 0.04 Å, and to within 0.1 Å the space group is Cmmm. In a metal, so small a gain may come from the sampling of k-points. In a supercell of 60 atoms that repeats every 9.4 Å, the calculation gave 6.10 eV for the vacancy, against fcc Sr (space group Fm-3m, ferromagnetic in r²SCAN+U, unlike the real metal; the moments lower it by about 8 meV per atom). The vacancy is set against the supercell relaxed without it, which lies 0.34 eV under the undistorted crystal. The cell's net moment changed by −2.00 μB. A lone vacancy's energy in this crystal may be very different, so nothing here counts as a value. A learned potential (PET-OMat) finds the crystal itself ready to distort, as DFT does, so DFT started from the undistorted crystal. Other minima weren't looked for, and one may be lower.", "The remaining notes are on the crystal's structure and ground state.", "The crystal lies 12 meV per atom above another structure of this formula, one built by analogy with a form of CaVO₃, in space group Cmmm.", "The V ions lie on a symmetry axis and, by a rough count from the net moment, may have their d level partly filled, and no run started from a Jahn–Teller distortion that alternates from ion to ion. So r²SCAN+U could have missed a gap that needs such a distortion, or an order of the orbitals or charges.", "The crystal comes out as a metal with its U, which suits insulators: a U favours moments, and an order of charges or orbitals that would open a gap can be missed."]}, "run_times": {"this_property": ["The learned potential PET-OMat, relaxations of a supercell with a vacancy (59 atoms, 1 defect position): 30 s on 16 vCPUs (AMD EPYC).", "r²SCAN+U relaxation in a fixed cell, 2 runs (3×3×3 k-mesh, spin-polarised): 13 min (60 atoms, 9 steps) and 18 min (59 atoms, 15 steps) on 16 vCPUs.", "r²SCAN+U single point, 2 runs (5 atoms, spin-polarised): 19 s (324 k-points) and 89 s (2,592 k-points) on 4 vCPUs (AMD EPYC).", "r²SCAN+U single point, 2 runs (6×6×6 k-mesh, spin-polarised): 4.7 min (59 atoms) and 5.4 min (60 atoms) on 32 vCPUs (AMD EPYC).", "Together these used 14 vCPU-hours.", "Its runs, timed or not, include those on the perfect crystal, but not any shared ones behind its element's energy."]}}